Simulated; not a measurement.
{"step": "Ni(tmeda)(CH3)Cl* + H* → Ni(tmeda)Cl* + CH4*", "abbreviations": {"tmeda": "tetramethylethylenediamine, C6H16N2"}, "face": "NiAl(100)", "about": "Part of a network of reactions for the thermal atomic layer deposition of NiAl on itself. The slab was cut from the crystal at rev-vdW-DF2's lattice (a = 2.881 Å), and is 8.6 Å thick, with its lowest 57% of atoms held and Al outermost. In rev-vdW-DF2 its surface energy is 26% above that of the lowest face that was tried, (110), at chemical potentials midway between those of the film's equilibria with its two neighbouring solids. In rev-vdW-DF2's tests of this slab with Cl, CO and an adatom, a finer k-mesh than the energies' moved an energy of adsorption by up to 0.02 eV (1.4%), a wider cell (where the site was the same) by 0.007 eV (0.4%), and more held layers by 0.03 eV (1.9%), where the percentages are of those energies' mean size.", "method": "Plane-wave PAW DFT in our DFT code. rev-vdW-DF2 made the structures and vibrations, from starts that learned potentials proposed, and r²SCAN+rVV10, optB88-vdW and RPBE are single points on those structures. optB88-vdW is close kin to rev-vdW-DF2, so their agreement shows little, and RPBE has no dispersion, so it binds large fragments too weakly. A star marks what is adsorbed. Each fragment is alone in its cell on a clean face, where a film that grows is crowded and rough. Energies are electronic, with no zero-point energy unless they say so. The slab is Al72Ni54, with its lowest 72 atoms held, in a cell of 1.49 nm² by 30 Å, with a dipole correction. Its k-mesh is 2×2 shifted for structures and 3×3 shifted for energies, which are extrapolated from a Gaussian smearing of 0.2 eV. Each energy had a search for lower electronic states. rev-vdW-DF2's also tested for a magnet, and the other methods have spin only where it found one. Wavenumbers are with the slab held still, so by the reduced mass the stretch of a bond to one of its atoms is too low, by up to about half where that atom is much the lighter. Reactants and products are each at their lowest found, and apart, from runs that aren't among those timed here. Atoms count as bonded within 1.22 times the sum of their covalent radii plus 0.1 Å, and hollows of different stacking aren't told apart.", "search": "The learned potential PET-MAD began 36 scans and 80 guesses with the bonds half made, and refined the lowest, which it also tried at 24 other places. Another learned potential climbed from 32 copies of the lowest tops. DFT tried 2 of the lowest paths, and a lower one may exist. Moves between sites and conformers are taken to be faster than the step. One calculator jumped between all these structures, which is the likely cause of any warning on its trajectory's energy.", "known_errors": ["Against 15 barriers of small molecules on Ru, Rh, Ir and NiAl, derived from measurements (three are those of functionals that match molecular beams, one of them RPBE), the mean absolute error was 0.41 eV (46% of the mean size) in rev-vdW-DF2, 0.50 (55%) in r²SCAN+rVV10, 0.35 (39%) in optB88-vdW and 0.16 (18%) in RPBE. On average rev-vdW-DF2 put the 7 from the gas 0.56 eV (77%) too low, the 5 splittings on the surface 0.29 eV (31%) too low and the 3 recombinations 0.28 eV (22%) too high. In rev-vdW-DF2, 29 differences between them of over 0.2 eV (0.87 on average) were 58% off, and 86% had the right sign. So rev-vdW-DF2 missed our pass mark (0.2 eV and 25%, with differences under 50% off and 85% right in sign). RPBE met it. Trends between faces are barely tested. No measured case had a halogen, a precursor or a large ligand, or was on Mo or a silicide.", "In all 26 whole reactions that were checked against tabulated enthalpies (of metal halides, carbonyls and RuO₄), all four methods put the way from the gaseous precursor to the film too far uphill, by a mean 1.6 to 1.9 eV a molecule (47% to 57% of the mean size). Their spread doesn't show this error, and how it's shared among the steps is unknown.", "A random 162 steps were searched again on PET-MAD alone, about three times as hard and from another seed. In rev-vdW-DF2 its top was over 0.1 eV lower (about 14% of a typical barrier) in 24, and that much higher in 11. Only 10 of the lower ones were converged saddles that lead to the products, and those were at most 0.5 eV lower.", "As a test of the program alone, VASP made r²SCAN+rVV10 single points on the same structures for 1099 steps of smaller fragments without spin. Its barriers differed from our DFT code's by a mean 0.004 eV (0.6% of their mean size), and by at most 0.03."], "outcome": "The top is a saddle that was converged on DFT's forces, with a negative curvature along its mode. DFT relaxations from its two sides gave the structures before and after it. Those could stop at 0.05 eV/Å, so either may be a shelf and no true minimum. The Ni–C distance is already 2.56 Å in the minimum before this saddle, as such a bond is stretched in the reactant too.", "top_above_the_reactants_eV": {"rev-vdW-DF2": 1.1, "r²SCAN+rVV10": 1.21, "optB88-vdW": 1.21, "RPBE": 1.52, "range": "0.42 eV, 33% of their mean size (0.11 eV without RPBE)"}, "reaction_energy_eV": {"rev-vdW-DF2": -0.69, "r²SCAN+rVV10": -0.64, "optB88-vdW": -0.61, "RPBE": -0.66, "range": "0.08 eV, 12% of their mean size (0.08 eV without RPBE)", "signs": "agree"}, "rates": {"about": "By transition-state theory, at kT/h over the highest in free energy of the top and the two sides, with no tunnelling, diffusion or count of equivalent paths. Where two fragments meet, a constant is per site, and is to be multiplied by both coverages. The adsorbate's atoms vibrate harmonically on a rigid slab, with imaginary modes and those under 50 cm⁻¹ raised to that, which understates the entropy of what is loosely bound.", "°C": [200, 300, 400], "forward": {"rev-vdW-DF2_zero_point_change_to_the_top_eV": 0.0, "rev-vdW-DF2_prefactor_over_the_top_at_300_°C_per_s": "2.4e+11", "log10_rate_constant_per_s": {"rev-vdW-DF2": [-0.3, 1.7, 3.2], "r²SCAN+rVV10": [-1.4, 0.8, 2.4], "optB88-vdW": [-1.5, 0.8, 2.3], "RPBE": [-4.8, -2.0, 0.0], "range": [4.5, 3.7, 3.2], "range_without_RPBE": [1.2, 0.9, 0.9]}}, "backward": {"rev-vdW-DF2_zero_point_change_to_the_top_eV": -0.16, "rev-vdW-DF2_prefactor_over_the_top_at_300_°C_per_s": "1.1e+10", "log10_rate_constant_per_s": {"rev-vdW-DF2": [-7.3, -4.3, -2.2], "r²SCAN+rVV10": [-7.9, -4.7, -2.5], "optB88-vdW": [-7.5, -4.5, -2.3], "RPBE": [-11.5, -7.8, -5.1], "range": [4.2, 3.5, 2.9], "range_without_RPBE": [0.6, 0.4, 0.3]}}}, "in_rev-vdW-DF2": {"apart": {"Ni(tmeda)(CH3)Cl*": "Ni to 4 Al; C to 1 Al; Cl to 1 Al", "H*": "H to 1 Al", "Ni(tmeda)Cl*": "Ni to 4 Al and 1 Ni; N to 1 Al; Cl to 1 Al", "CH4*": "no bond to the slab"}, "along_the_path": {"before": {"eV_against_the_top_on_the_structures_mesh": -1.65, "parting_Ni1–C2_Å": 2.56, "forming_C2–H31_Å": 2.95, "bonded": "Ni to 4 Al and 1 Ni; C to 1 Al; N to 1 Al; Cl to 1 Al; H to 1 Al"}, "top": {"eV_against_the_top_on_the_structures_mesh": 0.0, "parting_Ni1–C2_Å": 3.13, "forming_C2–H31_Å": 1.46, "bonded": "Ni to 4 Al and 1 Ni; C to 1 Al; N to 1 Al; Cl to 1 Al; H to 2 Al"}, "after": {"eV_against_the_top_on_the_structures_mesh": -1.83, "parting_Ni1–C2_Å": 5.53, "forming_C2–H31_Å": 1.1, "bonded": "Ni to 4 Al and 1 Ni; N to 1 Al; Cl to 1 Al"}}, "at_the_top": {"bonds_to_the_slab_Å": {"Ni1–Al(s)": [2.34, 2.41, 2.6, 2.61], "Ni1–Ni(s)": [2.71], "C2–Al(s)": [2.35], "N21–Al(s)": [2.25], "Cl30–Al(s)": [2.3], "H31–Al(s)": [1.85, 1.99]}, "own_bonds_Å": {"Ni1–N10": 2.17, "C6–N10": 1.48, "N10–C11": 1.48, "N10–C15": 1.49, "C15–C18": 1.53, "C18–N21": 1.5, "N21–C22": 1.49, "N21–C26": 1.48, "Ni1–Cl30": 2.42}, "bader_charge_e": -2.5, "bader_charges_e": {"Ni1": -0.82, "C2": -0.41, "C6": 0.28, "N10": -0.92, "C11": 0.29, "C15": 0.28, "C18": 0.27, "N21": -1.09, "C22": 0.27, "C26": 0.27, "Cl30": -0.79}, "work_function_eV": {"clean": 4.24, "with_it": 3.06}, "d_band_centre_of_the_bonded_atoms_when_clean_eV": -1.97, "largest_move_of_a_slab_atom_Å": 0.24, "wavenumbers_cm-1": "1299i 69 74 80 83 113 124 134 139 147 158 167 178 194 201 212 221 233 246 265 290 293 307 317 328 340 350 400 439 448 474 492 511 584 772 804 847 884 953 966 992 1003 1033 1049 1055 1076 1084 1116 1130 1166 1173 1209 1220 1264 1277 1297 1328 1360 1373 1382 1388 1405 1410 1412 1419 1421 1426 1430 1433 1439 1447 1449 1450 1462 2860 2876 2892 2895 2900 2904 2920 2935 2972 2974 2983 2989 2995 3009 3015 3016 3028 3037 3056", "structure_Å": "Ni1 0.00 0.00 1.42; C2 2.90 0.55 2.45; H3 3.88 0.11 2.68; H4 2.74 1.50 2.99; H5 2.12 -0.13 2.78; C6 -1.83 -1.18 3.35; H7 -2.26 -1.70 2.49; H8 -2.12 -1.71 4.28; H9 -2.21 -0.15 3.38; N10 -0.35 -1.15 3.23; C11 0.17 -0.52 4.46; H12 1.27 -0.45 4.45; H13 -0.23 0.50 4.54; H14 -0.14 -1.11 5.35; C15 0.12 -2.56 3.14; H16 -0.38 -3.01 2.26; H17 -0.24 -3.11 4.04; C18 1.64 -2.68 3.01; H19 2.02 -1.89 2.35; H20 2.10 -2.55 4.00; N21 2.14 -3.97 2.43; C22 3.55 -4.11 2.91; H23 4.14 -3.26 2.56; H24 3.98 -5.03 2.49; H25 3.56 -4.17 4.01; C26 1.38 -5.13 2.96; H27 0.34 -5.10 2.61; H28 1.40 -5.12 4.07; H29 1.85 -6.06 2.60; Cl30 -0.07 2.21 2.39; H31 3.43 1.37 1.36; Ni(s) 0.24 0.25 -1.27; Al(s) 0.15 2.23 0.11; Al(s) 2.30 0.22 0.20; Al(s) -1.91 0.15 -0.04; Al(s) 0.08 -1.82 -0.05; Al(s) 2.18 -3.88 0.19; Al(s) 4.29 2.29 0.00"}}, "notes": ["Whatever has over nine atoms other than H is in a wider cell than the rest. Each energy is taken against its own cell's clean slab."], "run_times": ["a search for a fragment's poses with the learned potential PET-MAD (156 atoms): 1,815 s on 16 vCPUs (AMD EPYC).", "a search for a step's saddles with the learned potential PET-MAD (157 atoms): 8,411 s on 16 vCPUs (Intel Xeon).", "rev-vdW-DF2 search for a saddle and its ends in our DFT code, with the learned potential PET-MAD choosing the steps, 4 runs (157 atoms): 745 to 2,953 s each on 16 vCPUs (AMD EPYC, Intel Xeon).", "rev-vdW-DF2 relaxation of a slab in our DFT code (126 atoms): 69 s on 16 vCPUs (Intel Xeon).", "rev-vdW-DF2 single point on a slab in our DFT code, with a search for lower electronic states, 3 runs (126 to 157 atoms): 56 to 1,393 s each on 16 vCPUs (AMD EPYC, Intel Xeon).", "r²SCAN+rVV10 single point on a slab in our DFT code, with a search for lower electronic states, 2 runs (126 to 157 atoms): 351 to 891 s each on 16 vCPUs (AMD EPYC, Intel Xeon).", "optB88-vdW single point on a slab in our DFT code, with a search for lower electronic states, 2 runs (126 to 157 atoms): 126 to 435 s each on 16 vCPUs (AMD EPYC, Intel Xeon).", "RPBE single point on a slab in our DFT code, with a search for lower electronic states, 2 runs (126 to 157 atoms): 66 to 76 s each on 16 vCPUs (AMD EPYC).", "searches for saddles and their ends with a learned potential, and not DFT (157 atoms): 24 s on one shared H100.", "rev-vdW-DF2 force constants of an adsorbate by finite differences in our DFT code, 6 runs (157 atoms): 868 to 3,202 s each on 16 vCPUs (AMD EPYC, Intel Xeon)."]}